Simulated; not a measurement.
{"material": "amorphous SiO₂/largely crystalline HfO₂ with an oxide layer of 75% P and 25% Ga", "family": "dipole layers between amorphous silica and largely crystalline hafnia", "design": {"dopant": "P", "codopant": "Ga", "share": 25}, "added_cations_1e14_per_cm2": {"Ga": 1.81, "P": 5.44}, "method": "Learned potentials made this structure. NEP89 quenched the two films, and PET-MAD relaxed them, and then, with every mass set to 25 u, melted the middle of the stack at 5000 K, held it at 3200 K for 4.5 ps, cooled it to 1400 K in 9 ps and then to 100 K, and relaxed it. r²SCAN at 500 eV (PAW, Γ point, dipole correction) then relaxed it for up to 12 steps, towards 0.12 eV/Å. Atoms tagged 0 stayed where the potentials put them, and those tagged 2 moved as one body. The undoped stacks' and crystalline oxides' values were calculated beforehand in the DFT code, with the same PAW files. A threshold shift is the vacuum step of a blank, which is the same stack with a layer of HfO₂, less this stack's. In trials with P alone, no chain of bonds joined the silica to the hafnia in 3 of 16 cells. The shift of such a cell is that of two separate faces with the oxide between them, and not of a bonded gate stack.", "check_against_measurements": "This method missed its check: for six elements, differences between mean shifts were 0.32 V off, where 0.25 was allowed and predicting no change gives 0.44. That supports a large change's direction, and not its size. The other quantities are unchecked. No measured shift was compared for Ga. No measured shift was compared for P.", "limits": "There is no silicon channel, gate metal or fixed charge, and the layer was put at the interface by hand. The potentials have no explicit long-range electrostatics. PET-MAD's energies favour large dipoles more than r²SCAN's do, so it probably exaggerates differences between layers. The slab's free faces can set its gap. The melt's height is fixed by an assumed volume for each oxide, which the added thickness mostly repeats.", "note": "This is one small glass. Its step scatters from glass to glass by 0.6 to 1.2 V, depending on the layer, so only the mean of many is a prediction. A state's shares are as the DFT code divides it among the atoms, and another division would give other shares.", "zero_of_the_shifts": "The blank only adds HfO₂ to HfO₂, which should shift nothing, yet its vacuum step lies 0.26 ± 0.05 V from that of the stack with no layer, for an unknown cause. So the zero of these shifts is unsure by about that much, and those from the blank were mostly more negative than the measured ones.", "threshold_shift_of_all_cells_V": {"mean": -0.287, "standard_error": 0.1, "cells": 124, "mean_from_the_stack_with_no_layer": -0.021}, "r2SCAN": {"vacuum_step_hafnia_less_silica_eV": -0.661, "slab_gap_eV": 3.904, "highest_filled_state_shares": {"Si": 0.0, "O": 0.94, "Hf": 0.06, "P": 0.0, "Ga": 0.0}, "lowest_empty_state_shares": {"Si": 0.01, "O": 0.44, "Hf": 0.47, "P": 0.01, "Ga": 0.08}, "threshold_shift_V": -0.867, "largest_force_left_eV_per_angstrom": 0.7, "dopants": {"Ga": {"effective_coordination_number": 3.54, "oxygen_bond_angstrom": 1.808, "share_of_its_oxygens_on_Si": 0.29, "share_of_its_oxygens_on_Hf": 0.0}, "P": {"effective_coordination_number": 3.95, "oxygen_bond_angstrom": 1.532, "share_of_its_oxygens_on_Si": 0.13, "share_of_its_oxygens_on_Hf": 0.61}}, "Si_O_Si_bridges": 43, "oxygens_on_one_Si": 10, "O_O_bonds": 0}, "structure_from_the_learned_potentials": {"cell_angstrom": [10.5, 10.5, 30.0], "elements": "Si O O O O O O O O O Si O Si O O Si Si Si O O O O Si O O O O O Si O O Si O O O Si Si O O O O O O O O Si O Si O O Si Si Si O Si Si Si Si O O Si O O Si O O O Si O O Si O O O Hf Hf Hf O O Hf Hf O O O O Hf O O O Hf O O Hf O O O Hf O O Hf Hf Hf O Hf O O O O Hf O Hf O O O Hf Hf O O O O Hf O Hf O Hf O O O O Hf O O O O O O O Hf O O O O Hf Hf O O O O P O P Ga Ga P O P O O O O O O O O P P O O O O", "tags": "10111111100010110000100100100100111111000100100010111111100011001100011121121111111122221112121212122121122122222111212221212212122211211121122211111111111111111111111111", "positions_angstrom": [[6.802, 4.313, 11.645], [1.604, 3.578, 8.676], [9.04, 1.368, 9.934], [0.15, 3.847, 13.719], [7.493, 8.662, 16.6], [8.092, 9.547, 9.696], [7.232, 0.467, 11.68], [5.816, 4.754, 10.447], [5.654, 9.111, 10.598], [5.848, 6.997, 9.039], [1.526, 3.075, 7.143], [8.261, 9.441, 5.412], [8.233, 1.706, 11.319], [1.726, 1.472, 7.078], [9.9, 7.16, 12.019], [0.643, 8.151, 11.79], [8.939, 3.014, 6.058], [4.393, 4.19, 7.085], [9.164, 0.213, 7.535], [5.529, 4.785, 6.027], [4.383, 0.814, 10.414], [5.599, 0.946, 6.241], [9.341, 0.075, 5.918], [1.976, 7.382, 12.202], [7.541, 5.536, 7.596], [2.897, 3.779, 6.48], [2.785, 0.436, 12.301], [0.413, 10.182, 5.656], [8.28, 0.438, 8.856], [0.572, 8.702, 10.27], [4.138, 5.215, 8.318], [7.196, 8.347, 6.044], [1.585, 5.193, 10.744], [7.622, 8.252, 11.934], [1.746, 0.622, 9.93], [0.041, 2.594, 12.766], [1.695, 9.543, 9.479], [6.233, 3.652, 13.01], [1.435, 9.415, 7.896], [3.192, 10.084, 6.008], [8.231, 4.339, 5.355], [9.106, 1.88, 12.662], [5.116, 2.912, 7.781], [6.744, 0.899, 8.57], [7.76, 5.573, 12.074], [7.1, 5.345, 6.037], [7.702, 2.66, 7.082], [7.386, 6.855, 8.54], [3.122, 8.952, 9.988], [7.171, 6.848, 5.357], [2.587, 5.909, 11.833], [4.873, 5.813, 9.668], [2.926, 1.255, 10.868], [7.589, 3.112, 10.933], [4.485, 9.816, 9.8], [8.404, 6.915, 11.438], [7.157, 9.491, 11.016], [1.708, 10.411, 6.639], [7.702, 8.119, 7.574], [9.097, 1.572, 5.266], [3.894, 1.011, 17.904], [2.637, 5.064, 13.199], [4.488, 10.1, 8.236], [6.295, 1.896, 7.379], [8.374, 6.748, 9.82], [0.418, 2.914, 11.208], [5.653, 8.899, 6.062], [4.717, 10.113, 6.627], [10.487, 3.394, 6.569], [2.888, 2.852, 10.854], [1.563, 3.655, 10.303], [3.88, 6.253, 10.873], [4.721, 6.085, 24.733], [1.514, 6.035, 21.062], [1.614, 4.479, 14.965], [6.16, 9.588, 23.207], [10.135, 0.881, 20.573], [3.652, 2.679, 20.761], [3.975, 4.712, 19.444], [7.041, 0.596, 20.395], [0.739, 1.82, 17.226], [9.998, 0.631, 18.606], [6.281, 2.413, 21.021], [7.132, 3.421, 16.12], [2.279, 6.087, 24.682], [0.909, 2.587, 23.201], [9.971, 9.586, 24.733], [5.045, 0.838, 22.915], [6.452, 6.372, 21.063], [5.186, 3.056, 19.343], [0.155, 0.298, 16.17], [10.294, 7.837, 22.919], [9.073, 10.066, 17.097], [5.046, 7.836, 22.92], [0.244, 5.01, 16.478], [10.295, 4.338, 22.917], [2.405, 8.039, 20.664], [2.279, 2.587, 24.675], [3.899, 10.401, 16.772], [8.825, 4.335, 24.31], [6.162, 2.586, 23.212], [8.169, 4.405, 20.528], [9.971, 6.086, 24.733], [8.012, 7.809, 20.791], [1.065, 9.933, 21.061], [5.045, 4.335, 22.919], [2.321, 0.834, 22.72], [9.055, 6.162, 20.944], [0.91, 6.088, 23.207], [2.279, 9.59, 24.68], [3.573, 4.334, 24.307], [7.53, 2.589, 24.689], [7.573, 4.332, 22.726], [1.698, 8.632, 18.814], [2.294, 4.233, 20.5], [5.407, 6.333, 19.215], [7.573, 0.842, 22.726], [8.854, 2.432, 20.62], [7.572, 7.836, 22.725], [4.72, 9.586, 24.731], [3.573, 0.835, 24.305], [2.319, 1.106, 18.546], [6.159, 6.085, 23.209], [7.145, 2.199, 18.333], [3.574, 7.835, 24.308], [7.53, 9.59, 24.68], [6.347, 9.45, 21.125], [2.323, 4.338, 22.721], [0.646, 9.548, 12.71], [8.824, 7.836, 24.309], [9.973, 2.585, 24.73], [10.294, 0.836, 22.915], [10.004, 8.282, 17.59], [1.157, 3.946, 18.628], [4.72, 2.584, 24.734], [1.124, 2.379, 21.021], [4.385, 2.498, 17.539], [2.878, 0.797, 20.678], [7.53, 6.088, 24.682], [1.802, 2.776, 15.858], [8.796, 9.888, 20.75], [2.322, 7.836, 22.725], [0.91, 9.587, 23.205], [8.825, 0.836, 24.31], [3.602, 9.567, 21.016], [3.924, 7.102, 20.105], [5.386, 5.61, 14.769], [5.18, 5.95, 17.194], [0.95, 7.872, 17.752], [7.341, 9.966, 18.574], [4.474, 6.206, 15.879], [6.318, 4.098, 14.706], [3.148, 9.023, 15.929], [0.193, 5.012, 18.008], [4.308, 7.686, 15.482], [7.852, 2.328, 16.975], [0.936, 6.396, 18.343], [5.318, 8.376, 18.122], [3.124, 5.492, 15.895], [1.702, 7.957, 16.431], [9.347, 2.711, 17.09], [9.361, 4.915, 18.686], [7.818, 0.971, 16.255], [7.389, 7.465, 18.843], [6.782, 8.632, 17.945], [1.678, 0.049, 13.314], [6.604, 4.558, 19.31], [4.774, 0.814, 19.326], [0.944, 1.384, 13.511], [2.358, 9.95, 14.494]]}, "structure_after_r2SCAN": {"cell_angstrom": [10.5, 10.5, 30.0], "elements": "Si O O O O O O O O O Si O Si O O Si Si Si O O O O Si O O O O O Si O O Si O O O Si Si O O O O O O O O Si O Si O O Si Si Si O Si Si Si Si O O Si O O Si O O O Si O O Si O O O Hf Hf Hf O O Hf Hf O O O O Hf O O O Hf O O Hf O O O Hf O O Hf Hf Hf O Hf O O O O Hf O Hf O O O Hf Hf O O O O Hf O Hf O Hf O O O O Hf O O O O O O O Hf O O O O Hf Hf O O O O P O P Ga Ga P O P O O O O O O O O P P O O O O", "tags": "10111111100010110000100100100100111111000100100010111111100011001100011121121111111122221112121212122121122122222111212221212212122211211121122211111111111111111111111111", "positions_angstrom": [[6.691, 4.344, 11.656], [1.604, 3.578, 8.676], [8.94, 1.423, 9.961], [-0.0, 4.216, 13.556], [7.263, 9.736, 16.147], [8.066, 9.556, 9.711], [7.329, 0.378, 11.808], [5.736, 4.828, 10.461], [5.586, 9.267, 10.623], [5.848, 6.997, 9.039], [1.526, 3.075, 7.143], [8.261, 9.441, 5.412], [8.121, 1.722, 11.357], [1.726, 1.472, 7.078], [9.838, 7.332, 12.03], [0.558, 8.369, 11.811], [8.939, 3.014, 6.058], [4.393, 4.19, 7.085], [9.164, 0.213, 7.535], [5.529, 4.785, 6.027], [4.293, 1.003, 10.308], [5.599, 0.946, 6.241], [9.341, 0.075, 5.918], [1.904, 7.572, 12.126], [7.541, 5.536, 7.596], [2.897, 3.779, 6.48], [2.734, 0.516, 12.205], [0.413, 10.182, 5.656], [8.28, 0.438, 8.856], [0.47, 8.909, 10.288], [4.138, 5.215, 8.318], [7.196, 8.347, 6.044], [1.566, 5.408, 10.56], [7.458, 8.14, 11.855], [1.66, 0.773, 9.854], [-0.101, 2.937, 12.635], [1.63, 9.674, 9.478], [6.024, 3.982, 13.069], [1.435, 9.415, 7.896], [3.192, 10.084, 6.008], [8.231, 4.339, 5.355], [8.996, 2.152, 12.627], [5.116, 2.912, 7.781], [6.744, 0.899, 8.57], [7.836, 5.489, 11.972], [7.1, 5.345, 6.037], [7.702, 2.66, 7.082], [7.386, 6.855, 8.54], [3.05, 9.122, 10.031], [7.171, 6.848, 5.357], [2.537, 6.137, 11.663], [4.838, 5.87, 9.642], [2.834, 1.398, 10.814], [7.206, 2.975, 11.005], [4.426, 9.958, 9.814], [8.396, 6.899, 11.404], [7.119, 9.477, 11.028], [1.708, 10.411, 6.639], [7.702, 8.119, 7.574], [9.097, 1.572, 5.266], [3.731, 2.134, 17.605], [2.607, 5.25, 12.988], [4.488, 10.1, 8.236], [6.295, 1.896, 7.379], [8.414, 6.752, 9.782], [0.184, 3.266, 11.056], [5.653, 8.899, 6.062], [4.717, 10.113, 6.627], [10.487, 3.394, 6.569], [2.706, 2.985, 10.933], [1.472, 3.835, 10.264], [3.846, 6.471, 10.757], [4.437, 7.239, 24.382], [1.249, 7.167, 20.711], [1.438, 5.133, 14.664], [5.876, 10.742, 22.855], [9.863, 1.938, 20.23], [3.383, 3.805, 20.432], [3.7, 5.896, 19.241], [6.772, 1.771, 20.006], [0.532, 2.769, 16.972], [9.784, 1.568, 18.265], [6.05, 3.598, 20.688], [6.977, 4.523, 16.004], [1.995, 7.241, 24.33], [0.625, 3.741, 22.85], [9.688, 10.741, 24.381], [4.761, 1.992, 22.564], [5.905, 7.709, 20.66], [4.914, 4.232, 19.064], [-0.13, 1.39, 15.787], [10.01, 8.991, 22.567], [8.866, 11.064, 16.71], [4.762, 8.99, 22.568], [0.02, 5.843, 16.115], [10.011, 5.492, 22.566], [2.071, 9.157, 20.303], [1.995, 3.741, 24.323], [3.819, 11.56, 16.447], [8.542, 5.49, 23.959], [5.879, 3.741, 22.86], [7.921, 5.459, 20.121], [9.688, 7.24, 24.381], [7.547, 8.968, 20.393], [0.837, 11.07, 20.745], [4.761, 5.49, 22.567], [2.037, 1.989, 22.368], [8.576, 7.29, 20.537], [0.626, 7.242, 22.855], [1.995, 10.745, 24.328], [3.289, 5.488, 23.956], [7.246, 3.744, 24.337], [7.289, 5.486, 22.374], [0.9, 9.638, 18.686], [1.991, 5.331, 20.188], [5.012, 7.485, 18.808], [7.289, 1.996, 22.375], [8.598, 3.474, 20.271], [7.288, 8.991, 22.374], [4.436, 10.74, 24.379], [3.289, 1.989, 23.953], [2.152, 2.11, 18.246], [5.876, 7.24, 22.857], [6.956, 3.226, 18.132], [3.29, 8.989, 23.957], [7.246, 10.744, 24.328], [6.053, 10.627, 20.764], [2.039, 5.492, 22.369], [0.585, 9.749, 12.762], [8.54, 8.99, 23.958], [9.69, 3.739, 24.379], [10.01, 1.99, 22.563], [9.847, 9.24, 16.822], [0.915, 4.949, 18.312], [4.437, 3.738, 24.382], [0.848, 3.5, 20.676], [4.184, 3.643, 17.258], [2.652, 1.893, 20.38], [7.246, 7.242, 24.33], [1.79, 3.583, 15.685], [8.492, 10.997, 20.375], [2.038, 8.99, 22.373], [0.626, 10.741, 22.854], [8.542, 1.99, 23.958], [3.347, 10.64, 20.631], [3.346, 8.387, 19.123], [5.1, 6.38, 14.406], [4.873, 6.851, 16.825], [0.672, 8.844, 17.435], [7.045, 10.99, 18.179], [4.204, 7.074, 15.48], [5.979, 4.845, 14.593], [3.325, 9.909, 15.948], [-0.076, 5.948, 17.633], [4.157, 8.544, 15.045], [7.669, 3.365, 16.772], [0.556, 7.362, 17.965], [5.012, 9.472, 17.453], [2.818, 6.442, 15.458], [1.845, 8.925, 16.506], [9.167, 3.693, 16.883], [9.095, 5.873, 18.336], [7.58, 2.048, 15.996], [6.985, 8.537, 18.393], [6.504, 9.712, 17.457], [1.587, 0.371, 13.242], [6.317, 5.72, 19.014], [4.601, 1.96, 19.037], [0.903, 1.733, 13.178], [2.183, 10.561, 14.543]]}, "run_times": ["melt and quench of 2 cells with the learned potential PET-MAD, 64 runs (170 atoms): 2,056 to 5,456 s each on 4 vCPUs (AMD EPYC, Intel Xeon).", "r²SCAN relaxation, 127 runs (170 atoms): 117 to 1,226 s each on 16 vCPUs (AMD EPYC, Intel Xeon).", "HSE06 single point, 4 runs (170 atoms): 515 to 1,251 s each on 16 vCPUs (AMD EPYC, Intel Xeon)."]}